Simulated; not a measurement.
{"formula": "Ca4Ag2Sn", "space_group": "R-3m", "property": "Bader charges", "method": {"name": "r²SCAN, with Bader's analysis of the density", "program": "our DFT code", "known_error": "In our tests on over 100 crystals, our DFT code's and VASP's mean charges of an element differed by 0.01 e in the median, and by about 0.3 e at most, in perchlorates, where our DFT code's match a calculation with all the electrons."}, "notes": ["Sites are numbered by element in the order of the structure's list, and are given only where an element's atoms differ by 0.05 e or more.", "A Bader charge is not an oxidation state: in a salt it's usually smaller, and in an alloy it also counts how the atoms share the space.", "Our own script averages the atoms' charges, and gives any maximum of the density on a bond between two like atoms of a non-metal or metalloid to those atoms.", "Electrons between the atoms, as in an electride, count as an atom's unless the density has a maximum there.", "The values leave out spin–orbit coupling."], "structure": {"cell": {"a": 5.24, "c": 25.544}, "sites": [["Ca", "6c", 0, 0, 0.1273], ["Ca", "6c", 0, 0, 0.3795], ["Ag", "6c", 0, 0, 0.2509], ["Sn", "3a", 0, 0, 0]], "relaxed_in": "r²SCAN", "starting_structure": "a calculated one from the Alexandria database"}, "values": {"mean_charges_e": {"Ca": 1.29, "Ag": -1.72, "Sn": -1.73}, "charges_of_unlike_sites_e": {"Ca1": 1.26, "Ca2": 1.32}, "mean_basin_volumes_Å3": {"Ca": 17.2, "Ag": 45.7, "Sn": 42.4}}, "ground_state": {"method": "r²SCAN", "program": "our DFT code", "energy_above_hull_meV_per_atom": 105, "magnetic_order": "none"}, "run_times": {"this_property": ["Our DFT code, r²SCAN single point with Bader charges (7 atoms, 500 k-points): 14 s on 4 vCPUs (AMD EPYC)."]}}